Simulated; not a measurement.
{"formula": "ZnVO3", "space_group": "P-1", "property": "relaxed structure and formation energy", "method": {"name": "r²SCAN", "program": "dft", "known_error": "On oxides and halides in our tests, it missed measured formation enthalpies by 0.07 eV per atom and volumes by 1% on average. Its competing phases and elements may have used any of our builds. Put on one zero, their energies agreed within 0.13 meV per atom in nine of ten, but about one magnetic run in fifty ended in another state."}, "notes": ["A learned potential took the relaxation's first steps, and DFT finished it. No distortion of lower symmetry was looked for, except any that an order of spins or orbitals brings, so the crystal may be unstable against one.", "The hull is built from a list of measured and predicted phases of these elements, in the same method. Most of those were relaxed by a learned potential and then loosely by DFT, which in a few left the potential's cell as it was.", "In our tests the cohesive energies of 22 transition metals missed by 0.4 eV per atom on average, and a compound carries its elements' errors in proportion.", "A label such as Zn1 counts that element's sites, in the structure's order.", "The formation energy is relative to hcp Zn, bcc V and O₂ molecules.", "r²SCAN can choose the wrong magnetic order, or give one to a crystal that really has none."], "caution": "Some of these results are doubtful; see the notes after them.", "structure": {"cell": {"a": 5.143, "b": 6.088, "c": 6.829, "alpha": 82.7, "beta": 86.11, "gamma": 87.03}, "sites": [["Zn", "2i", 0.2058, 0.1493, 0.2609], ["Zn", "2i", 0.2873, 0.6435, 0.9292], ["V", "2i", 0.2371, 0.2127, 0.7679], ["V", "2i", 0.2552, 0.6157, 0.4151], ["O", "2i", 0.0717, 0.6197, 0.1754], ["O", "2i", 0.1051, 0.2991, 0.4917], ["O", "2i", 0.1433, 0.9433, 0.8013], ["O", "2i", 0.3651, 0.2677, 0.0102], ["O", "2i", 0.3967, 0.8696, 0.3484], ["O", "2i", 0.4088, 0.5276, 0.6716]], "relaxed_in": "r²SCAN", "before_relaxation": {"source": "a calculated one from the Alexandria database", "space_group": "C2/c", "cell": {"a": 9.932, "b": 8.775, "c": 5.26, "beta": 97.8}, "sites": [["Zn", "8f", 0.196, 0.0942, 0.31], ["V", "4e", 0, 0.4038, 0.25], ["V", "4e", 0, 0.7749, 0.25], ["O", "8f", 0.1007, 0.2561, 0.1027], ["O", "8f", 0.1017, 0.4169, 0.6118], ["O", "8f", 0.1312, 0.1017, 0.6486]]}}, "values": {"formation_energy_eV_per_atom": -2.22, "energy_above_hull_meV_per_atom": 21, "cohesive_energy_eV_per_atom": 5.15, "band_gap_eV": 0.49, "gap_is_direct": false, "least_direct_gap_eV": 0.55, "density_g_per_cm3": 5.16, "volume_Å3_per_atom": 10.57, "magnetic_order": "ferromagnetic", "kind_of_order_is_decided_in_this_method": true, "net_moment_μB_per_formula_unit": 1.0, "dimensions_of_bonding": 3, "is_polar": false, "nearest_neighbours_Å": {"V–O": 1.72, "Zn–O": 1.92}, "neighbours": {"Zn1": "4 O at 1.92 to 2.00 Å [ZnO₄ tetrahedron, angles 100 to 129°]", "Zn2": "6 O (4 at 1.94 to 2.05, 1 at 2.31 and 1 at 2.70 Å) [ZnO₆ octahedron, uneven bonds, angles 64 to 107°]", "V1 and V2": "6 O at 1.72 to 2.16 Å [VO₆ octahedron, uneven bonds, angles 76 to 107°]", "O1": "2 V at 1.89 and 1.94 Å and 2 Zn at 1.94 and 2.70 Å", "O2 and O6": "1 Zn at 1.95 to 2.03 Å and 3 V at 1.97 to 2.16 Å", "O3": "1 V at 1.72 Å and 2 Zn at 2.00 and 2.05 Å", "O4": "1 V at 1.90 Å and 3 Zn (1 at 1.92, 1 at 1.98 and 1 at 2.31 Å)", "O5": "2 V at 1.74 and 2.06 Å and 1 Zn at 1.97 Å"}, "shortest_distances_of_other_pairs_Å": {"Zn–Zn": 2.87, "V–V": 2.98, "Zn–V": 3.0}, "lowest_mixture_of_other_formulas": [{"formula": "V5O9", "space_group": "P-1", "share_of_atoms": 0.4, "formation_energy_eV_per_atom": -2.67}, {"formula": "Zn3V2O8", "space_group": "Cmce", "share_of_atoms": 0.371, "formation_energy_eV_per_atom": -2.151, "structure_is_from": "the Materials Project"}, {"formula": "ZnO", "space_group": "P6_3mc", "share_of_atoms": 0.229, "formation_energy_eV_per_atom": -1.636, "structure_is_from": "the Materials Project"}], "energy_above_that_mixture_meV_per_atom": 21}, "notes_on_the_results": {"notes": ["The crystal's relaxation began in space group C2/c with 20 atoms in the primitive cell, and didn't keep that symmetry.", "Through its 4 O, Zn1 shares corners with 3 Zn (Zn–O–Zn 99 to 114°) and 7 V. Through its 6 O, Zn2 shares a face with 1 V, edges with 2 Zn, and corners with 3 Zn (Zn–O–Zn 99 to 114°) and 7 V. Through its 6 O, V1 shares a face with 1 Zn, edges with 3 V, and corners with 7 Zn. Through its 6 O, V2 shares edges with 5 V, and corners with 7 Zn.", "Another structure of this formula, one built by analogy with a form of MgVO₃, in space group Cmcm, lies 15 meV per atom below the crystal. That structure has a formation energy of −2.235 eV per atom and 13.9 Å³ per atom, and is listed with 10 atoms in its primitive cell. On its own mesh of k-points, that structure's gap is 1.7 eV in r²SCAN (a full calculation may find another magnetic order, and a gap that differs by about 1 eV).", "The band gap is indirect, from a point near k = (−0.04, 0.25, 0.48) to a point near k = (0.33, 0, −0.17). Both edges of the gap belong to the majority spin. The least direct gap within one spin lies at a point near k = (−0.08, 0.07, 0.45). Here k is in the reciprocal axes of the conventional cell.", "Without a U, the gap in r²SCAN of a compound with moments on an open d shell can be several times too narrow."]}, "run_times": {"relaxation_and_ground_state": ["The learned potential PET-OMat, first guess at the structure, which DFT may not use (20 atoms): 7 s on 4 vCPUs (Intel Xeon).", "r²SCAN single point (20 atoms, 48 k-points, spin-polarised): 23 s on 4 vCPUs (Intel Xeon 6975P-C).", "r²SCAN single point (20 atoms, 448 k-points, spin-polarised): 4 s on one H100 GPU.", "r²SCAN relaxation, 9 runs (spin-polarised): from 24 s (40 atoms, 48 k-points, 2 steps) to 7.9 min (40 atoms, 96 k-points, 20 steps) on 16 vCPUs, summing to 22 min.", "r²SCAN single point, 42 runs: from 8 s (20 atoms, 147 k-points, light settings) to 2.3 min (80 atoms, 64 k-points, spin-polarised) on 16 vCPUs, summing to 24 min.", "r²SCAN relaxation, 3 runs (spin-polarised): from 34 s (20 atoms, 180 k-points, 2 steps) to 7.2 min (80 atoms, 60 k-points, 14 steps) on 16 vCPUs (AMD EPYC), summing to 11 min.", "r²SCAN single point with band energies, 3 runs (20 atoms, 180 k-points, spin-polarised): from 19 s (bands at 60 k-points) to 46 s (bands at 318 k-points) on 16 vCPUs (AMD EPYC), summing to 85 s.", "Together these used 15 vCPU-hours and 4 s of an H100."]}}